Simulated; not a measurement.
{"formula": "Rb3Sm2AcTe6", "space_group": "C2/m", "property": "effective masses", "method": {"name": "r²SCAN+rVV10 without spin–orbit coupling or phonons, as the bare bands' conductivity masses, averaged over each edge's carriers at 300 K", "program": "Our DFT code and BoltzTraP2 26.3.1", "known_error": "We have no test with 4f electrons in the core, and in our tests against HSE06 with spin–orbit coupling, r²SCAN's mean masses were 8% off for the electrons of 12 semiconductors and 13% off for the holes of nine, which were mostly too light."}, "notes": ["A carrier's mass is the harmonic mean over directions.", "The distance to the next band is the least at one k-point, among the states within 0.1 eV of the edge.", "Spin–orbit coupling on its heavy atoms can change the masses markedly.", "Real 4f levels, which are left out, can lie within the gap, and then take the place of a band edge.", "Coordinates of k are in the reciprocal axes of the conventional cell.", "The remaining notes are on the crystal's structure and ground state.", "Sm is calculated as trivalent, with its 4f electrons held in the core, so their moment and levels are left out. Its PAW file is pslibrary's, regenerated with an added f projector that was set by agreement with VASP.", "Sm's empty 4f level may really lie below the conduction band, and narrow the gap.", "The gap in r²SCAN+rVV10 is typically 20 to 30% too narrow, by our tests.", "With spin–orbit coupling a gap in r²SCAN+rVV10 is usually too narrow, so it needn't be nearer the real one than the gap without.", "The ground state's values with spin–orbit coupling are our DFT code's without it, plus the changes that VASP finds in r²SCAN, since our DFT code can't add it with our PAW files that hold 4f electrons in the core."], "caution": "The crystal's structure or ground state is in some doubt; see the notes after the results.", "structure": {"cell": {"a": 8.063, "b": 13.967, "c": 8.864, "beta": 107.69}, "sites": [["Rb", "2a", 0, 0, 0], ["Rb", "4g", 0, 0.3373, 0], ["Sm", "4h", 0, 0.1672, 0.5], ["Ac", "2d", 0, 0.5, 0.5], ["Te", "4i", 0.2217, 0, 0.7079], ["Te", "8j", 0.2438, 0.3263, 0.7095]], "relaxed_in": "r²SCAN+rVV10", "starting_structure": "a calculated one from the Alexandria database"}, "values": {"electron_mass_mₑ": 0.51, "electron_masses_by_direction_mₑ": {"along b": 0.44, "at 6° from a": 0.46, "at 6° from the normal to the ab plane": 0.71}, "electron_density_of_states_mass_mₑ": 1.2, "effective_density_of_conduction_states_at_300_K_per_cm3": 3.3e+19, "conduction_bottom_at": "zone-boundary point k = (0, 1, 0)", "distance_to_the_next_conduction_band_eV": 0.24, "hole_mass_mₑ": 0.65, "hole_masses_by_direction_mₑ": {"along a": 0.47, "along b": 0.48, "normal to the ab plane": 2.5}, "hole_density_of_states_mass_mₑ": 1.2, "effective_density_of_valence_states_at_300_K_per_cm3": 3.2e+19, "valence_top_at": "Γ", "distance_to_the_next_valence_band_eV": 0.0}, "ground_state": {"method": "r²SCAN+rVV10", "program": "our DFT code", "energy_above_hull_meV_per_atom": 7, "magnetic_order_without_4f_moments": "none"}, "notes_on_the_results": {"notes": ["Two bands meet at the valence top, to within 5 meV.", "The remaining notes are on the crystal's structure and ground state.", "The ground state's band edges weren't searched for again with spin–orbit coupling, so its gap with that may be too wide."]}, "run_times": {"this_property": ["Our DFT code, r²SCAN+rVV10 single point with band energies, 6 runs (12 atoms, 3×3×3 k-mesh): from 30 s (bands at 38 k-points) to 1.7 min (bands at 320 k-points) on 16 vCPUs (Intel Xeon), summing to 6.9 min.", "BoltzTraP2, band interpolation and Boltzmann transport (12 atoms, 6 bands, 777 irreducible k-points): 15 s on 4 vCPUs (Intel Xeon).", "Together these used 1.9 vCPU-hours."]}}